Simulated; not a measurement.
{"formula": "Cs3K2CuP2", "space_group": "R-3m", "property": "refractive index and optical absorption", "method": {"name": "r²SCAN+rVV10 by independent particles, moved to HSE06's gap, without excitons, local fields, phonons or spin–orbit coupling", "program": "dft", "known_error": "In our tests on 54 crystals with direct gaps over 1.2 eV, it missed the refractive index measured below the gap by 3% on average, while Abbe numbers were about a quarter too high, and absorption near the edge was often only half the measured."}, "notes": ["The onsets share the error of HSE06's gap. In our tests on 80 compounds of Cu or Ag, HSE06 missed the measured gap by 0.35 eV on average, and was usually too narrow.", "Coordinates of k are in the reciprocal axes of the conventional cell.", "The remaining notes are on the crystal's structure and ground state.", "The gap in r²SCAN+rVV10 is typically 20 to 30% too narrow, by our tests."], "values": {"refractive_index_at_long_wavelengths": 2.44, "electronic_permittivity": 5.94, "refractive_index_at_589_nm": 2.99, "refractive_index_at_589_nm_by_polarisation": {"across c": 2.81, "along c": 3.3}, "birefringence_at_long_wavelengths": 0.172, "birefringence_at_589_nm": 0.487, "abbe_number": null, "onset_of_direct_absorption_at_1_per_μm_eV": 2.12, "onset_above_band_gap_eV": 0.02, "onset_of_direct_absorption_at_10_per_μm_eV": 2.61, "direct_absorption_at_589_nm_per_μm": 0, "efficiency_of_an_ideal_solar_cell_0.5_μm_thick_by_direct_absorption_percent": 19.8}, "structure": {"cell": {"a": 5.884, "c": 25.954}, "sites": [["Cs", "3a", 0, 0, 0], ["Cs", "6c", 0, 0, 0.1406], ["K", "6c", 0, 0, 0.2862], ["Cu", "3b", 0, 0, 0.5], ["P", "6c", 0, 0, 0.414]], "relaxed_in": "r²SCAN+rVV10", "starting_structure": "a guess, made by putting other elements into another crystal's structure, and relaxing or resizing it with learned potentials"}, "ground_state": {"method": "r²SCAN+rVV10", "program": "dft", "energy_above_hull_meV_per_atom": 0, "magnetic_order": "none"}, "notes_on_the_results": {"notes": ["Every transition is moved up by 0.56 eV, which makes the least direct gap 2.12 eV, as in HSE06. The band gap in HSE06 is 2.10 eV, and without phonons nothing is absorbed between the two.", "The transition across r²SCAN+rVV10's least direct gap, at the zone-boundary point k = (0, 0, 1.5), is allowed: its Kane energy 2|p|²/m is 1.27 eV, as a mean over polarisations (0.75 across c and 2.3 along c). Several states lie at each end, and the Kane energy is summed over those at one end.", "The polarisations' onsets lie close together: their spread, from where one reaches 1 per μm to where all do, is 0.02 eV.", "Up to 9 eV, the mean ε₂, smoothed by 0.1 eV, has peaks of 7.9 at 3.4 eV and 7.6 at 4.1 eV.", "The mean index rises by 0.4052 from 656 to 486 nm, for an Abbe number of 4.9, which doesn't count, since the crystal absorbs at or near those wavelengths.", "Sunlight (AM1.5G) offers 12.5 mA/cm² above the band gap of 2.10 eV, of which a film 500 nm thick on a mirror, with no reflection at its front, absorbs 12.0. With only the radiative loss of a perfect absorber with that gap, a film's efficiency would be 19.8%."]}, "run_times": {"this_property": ["HSE06 single point with band energies (8 atoms, 32 k-points, bands at 1 k-point): 22 s on 16 vCPUs (Intel Xeon).", "r²SCAN+rVV10 single point with independent-particle optics (8 atoms, 108 k-points, 83 bands, k·p interpolation between the k-points): 24 s on 4 vCPUs (Intel Xeon).", "r²SCAN+rVV10 single point with independent-particle optics (8 atoms, 108 k-points, 1 k-point for the optics, 17 empty bands): 15 s on 4 vCPUs (Intel Xeon).", "Together these used 8.5 vCPU-minutes."]}}